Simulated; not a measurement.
{"formula": "Fe3GaGe2", "space_group": "P6/mmm", "property": "surface energy and work function", "of": {"face": "(1 0 -1 0)", "termination": "half a plane of FeGa, with Ge at 1.44 Å beneath it as cut"}, "method": {"name": "r²SCAN on a slab", "program": "dft", "known_error": "In our r²SCAN tests on four faces of Fe and Ni, work functions were 0.25 to 1.0 eV too low, and Fe's mean surface energy matched measurement; other magnets' are untested."}, "notes": ["The slab was started in the crystal's magnetic order, and no other was tried at the face.", "The surface stress is rough: in our test on one face of a metal, it went from 0.8 to 1.9 N/m with the mesh and the thickness.", "The moments are sizes, for each element's outermost atoms, however deep those lie. Each is within a sphere whose radius is about 0.4 of its atom's shortest bond, so a change in that bond at the face changes the value by that alone.", "The cut leaves half of one plane on each side, and a face that ends in a whole plane can have very different values.", "The cut breaks 9.9 Fe–Fe (2.49 Å), 9.9 Fe–Ga (2.49 Å) and 9.9 Fe–Ge (2.48 Å) bonds per nm², for the two new faces together.", "The slab is bare and stoichiometric. A learned potential (PET-OMat) chose its cut and starting positions, from which r²SCAN relaxed it. A reconstruction may have been missed, and no other thickness was tried.", "The remaining notes are on the crystal's structure and ground state.", "r²SCAN puts the magnetic metals Cr, Fe and Co too low in energy beside many of their compounds, so one that has been made can seem unstable, most of all where that element is among its competing phases.", "r²SCAN can give a metal moments that are too large, or that the real one lacks, and can choose the wrong order."], "values": {"surface_energy_J_per_m2": 1.63, "work_function_eV": 4.53, "tensile_surface_stress_averaged_over_directions_N_per_m": 0.5, "outer_atoms_move_out_from_slab_middle_A": {"Fe": -0.11, "Ga": 0.08}, "moment_within_spheres_of_topmost_atoms_μB": {"Fe": 2.62}, "their_moment_within_spheres_in_the_crystal_μB": {"Fe": 2.24}}, "structure": {"cell": {"a": 4.986, "c": 4.05}, "sites": [["Fe", "3f", 0.5, 0, 0], ["Ga", "1a", 0, 0, 0], ["Ge", "2d", "1/3", "2/3", 0.5]], "relaxed_in": "r²SCAN", "starting_structure": "a calculated one, made by putting other elements into a structure from the Materials Project or the Crystallography Open Database and relaxing it with the learned potential PET-OMat", "slab": {"atoms": 36, "thickness_A": 13.0, "surface_cell": {"a": 4.99, "b": 8.1, "gamma": 90.0}}}, "ground_state": {"method": "r²SCAN", "program": "dft", "energy_above_hull_meV_per_atom": 1, "magnetic_order": "antiferromagnetic"}, "notes_on_the_results": {"notes": ["Another cut of this face gives 1.57 J/m², as the mean of its two sides."]}, "run_times": {"this_property": ["The learned potential PET-OMat, first guess at the structure, which DFT may not use (12 atoms): 10 s on 4 vCPUs (AMD EPYC).", "The learned potential PET-OMat, screening and relaxations of candidate slabs, 3 runs (at most 96 atoms): from 42 s (1 face) to 2.3 min (12 faces) on 16 vCPUs, summing to 4.5 min.", "r²SCAN relaxation in a fixed cell (24 atoms, 64 k-points, spin-polarised, cell with vacuum, 4 steps): 5 s on one H100 GPU.", "r²SCAN relaxation in a fixed cell, 2 runs (40 k-points, spin-polarised, cell with vacuum): 88 s (36 atoms, 5 steps) and 2.3 min (48 atoms, 4 steps) on 16 vCPUs (AMD EPYC).", "r²SCAN single point, 3 runs (spin-polarised): from 19 s (12 atoms, 1,089 k-points) to 2.8 min (12 atoms, 1,232 k-points) on 4 vCPUs, summing to 5.0 min.", "r²SCAN single point, 2 runs (77 k-points, spin-polarised, cell with vacuum): 92 s (36 atoms) and 3.0 min (48 atoms) on 16 vCPUs (AMD EPYC).", "r²SCAN single point (24 atoms, 693 k-points, spin-polarised): 4 s on one H100 GPU.", "r²SCAN relaxation in a fixed cell, 3 runs (spin-polarised, cell with vacuum): from 1.9 min (36 atoms, 40 k-points, 5 steps) to 5.3 min (48 atoms, 32 k-points, 4 steps) on 16 vCPUs (Intel Xeon), summing to 11 min.", "r²SCAN single point, 4 runs (spin-polarised): from 27 s (12 atoms, 1,210 k-points) to 3.2 min (36 atoms, 77 k-points, cell with vacuum) on 16 vCPUs, summing to 10 min.", "Together these used 9.5 vCPU-hours and 9 s of an H100.", "These runs were for 6 cuts of its faces together."]}}